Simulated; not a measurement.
{"formula": "MnP2S6", "space_group": "C2", "property": "magnetic ordering temperature, exchange couplings and magnons", "method": {"name": "r²SCAN+rVV10 fit to collinear orders' energies, with a classical Monte Carlo", "program": "Our DFT code and UppASD 6.0.2", "known_error": "On insulators in our tests, it came within a quarter of the measured ordering temperature for 8 of 17, and was mostly too high."}, "notes": ["These values belong to the calculated collinear order, which may well not be the real one, and another order would have others.", "The couplings are from the energies of collinear orders, with the relaxed crystal held. 16 runs were made, in cells of up to 36 atoms. The k-meshes have 27 to 60 points.", "The Curie–Weiss temperature is much rougher than an ordering temperature, and can have the wrong sign where couplings compete.", "A coupling's neighbours are the number of such pairs that an atom of its first site has, on average.", "With the same couplings, quantum spins S would have mean-field and Curie–Weiss temperatures (S + 1)/S times as large as these classical ones.", "For Cr, Mn, Fe and Ni, r²SCAN's couplings are about 1.2 to 2.2 times too strong (judging by Alaei et al., arXiv:2504.15764). Classical spins order too low, which partly hides that in the temperature.", "The remaining notes are on the crystal's structure and ground state.", "Without a U, the gap in r²SCAN+rVV10 of a compound with moments on an open d shell can be several times too narrow.", "r²SCAN+rVV10 can choose the wrong magnetic order, or give one to a crystal that really has none."], "caution": "The crystal's structure or ground state is in some doubt; see the notes after the results.", "values": {"neel_temperature_K": 96, "mean_field_temperature_K": 169, "curie_weiss_temperature_K": 164, "model_keeps_the_order": true, "magnon_bandwidth_meV": 43, "mean_spins_with_what_they_induce_μB": {"Mn": 3.0}, "chief_couplings": [{"pair": "Mn–Mn", "distance_Å": 5.84, "neighbours": 6, "spins": "parallel", "J_meV": 7.17}, {"pair": "Mn–Mn", "distance_Å": 6.65, "neighbours": 2, "spins": "opposed", "J_meV": -0.3}]}, "structure": {"cell": {"a": 5.838, "b": 10.119, "c": 6.648, "beta": 106.48}, "sites": [["Mn", "2a", 0, 0, 0], ["P", "4c", 0.0549, 0.6671, 0.1684], ["S", "4c", 0.2249, 0.8428, 0.247], ["S", "4c", 0.231, 0.0057, 0.7564], ["S", "4c", 0.2418, 0.1523, 0.2439]], "relaxed_in": "r²SCAN+rVV10", "starting_structure": "a calculated one from the Alexandria database"}, "ground_state": {"method": "r²SCAN+rVV10", "program": "our DFT code", "energy_above_hull_meV_per_atom": 40, "magnetic_order": "antiferromagnetic", "kind_of_order_is_decided_in_this_method": false}, "repeats": [{"of": "a fit to the energies of spin orders", "report": ["Exchange couplings from the energies of collinear orders, by VASP with r²SCAN+rVV10, with the relaxed crystal held. 16 runs were made, in cells of up to 36 atoms. The k-meshes have 16 to 36 points.", "They are fitted to E = −Σ J e·e over pairs of unit vectors, so a positive J favours parallel spins. There are 5 couplings, out to 8.2 Å, which take in those of longer bonds. Of those, 2 are too small to tell from none, and taken as none. The fit misses the energies by 0.19 meV per spin, over a range of 30. The spins are Mn 3.0 μB, by the orders' net moments.", "The chief couplings in meV, each with the first atom's number of such neighbours and how their spins lie: Mn–Mn +7.09 (6 at 5.84 Å, parallel), −0.30 (2 at 6.65 Å, opposed).", "All of one atom's couplings add up to: Mn +43.1 meV. In such a sum each counts as positive where it favours this order. In the model, parallel spins lie 0.60 meV per spin above this order, with the structure held. A ground state's lead needn't agree, since there parallel spins relax a structure of their own.", "In the model this order is stable against every small turn, so no spiral, canting or other order lies lower.", "In a classical Monte Carlo (UppASD) it orders at 95 K, against 167 K in mean field. The Curie–Weiss temperature is +162 K.", "Magnons, by UppASD's linear spin-wave theory without anisotropy: their band is 43 meV wide, and a softer mode lies below the long waves, so no speed is given for them."], "run_times": {"this_calculation": ["UppASD, classical Heisenberg Monte Carlo temperature scan with the model's ground state and spin waves (2 spins and 8 couplings per cell, supercells of some thousands of spins): 39 s on 16 vCPUs (AMD EPYC)."]}}], "notes_on_the_results": {"notes": ["They are fitted to E = −Σ J e·e over pairs of unit vectors, so a positive J favours parallel spins. There are 5 couplings, out to 8.2 Å, which take in those of longer bonds. Of the couplings, 2 are too small to tell from none, and taken as none. The fit misses the energies by 0.20 meV per spin, where those energies span 30 meV per spin.", "All of one atom's couplings add up to: Mn +43.6 meV. In such a sum each counts as positive where it favours this order. In the model, parallel spins lie 0.61 meV per spin above this order, with the structure held.", "In the model this order is stable against every small turn, so no spiral, canting or other order lies lower.", "The magnons are from linear spin-wave theory without anisotropy, and a softer mode lies below the long waves, so no speed is given for them.", "The remaining notes are on the crystal's structure and ground state.", "The magnetic order is undecided, since the lowest states are too close to rank with confidence.", "The gap depends on the order: in r²SCAN+rVV10 and on the same k-points, another state, with a net moment of 3.0 μB per formula unit, has a gap that is 0.14 eV narrower."]}, "run_times": {"this_property": ["Our DFT code, r²SCAN+rVV10 single point, 16 runs (spin-polarised): from 9 s (18 atoms, 48 k-points) to 34 s (36 atoms, 36 k-points) on 16 vCPUs (AMD EPYC), summing to 5.0 min.", "UppASD, classical Heisenberg Monte Carlo temperature scan with the model's ground state and spin waves (2 spins and 8 couplings per cell, supercells of some thousands of spins): 27 s on 16 vCPUs (AMD EPYC).", "Together these used 88 vCPU-minutes."]}}